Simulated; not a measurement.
{"material": "amorphous Si₅₂B₂₄P₁₇Zn₇ oxide", "family": "silicate glasses and oxynitrides", "design": {"base": "Si", "second": "Zn", "second_percent": 7, "third": "P", "third_percent": 17, "fourth": "B", "fourth_percent": 24, "nitrogen": 0}, "nominal_atomic_percent": {"B": 8.29, "O": 65.46, "P": 5.87, "Si": 17.96, "Zn": 2.42}, "method": "One cell of this glass, which learned potentials quenched from the melt and DFT then relaxed. One cell's values scatter about the glass's. Springs kept the hot anions from pairing. So fast a quench leaves more disorder than a real glass has, and the composition may really crystallise or unmix. VASP then calculated the cells in r²SCAN+rVV10 at one k-point, without spin. A cell counts as relaxed if no force is over 0.15 eV/Å. A learned potential proposes how the ions follow a strain or a field, and directions in which it slides are pinned. That can leave one cell's modulus a fifth too high. The moduli are Voigt's averages, an upper bound. Neighbours are counted within 1.32 times the cation's usual distance to its three nearest anions, and their means are over the cations. The mean bond length averages each kind of bond's median. The formation energy is from the elements' crystals and molecules, whose runs had their own cutoff and k-meshes, with no correction. The electrons' responses are plain r²SCAN's. The spectrum is of independent electrons on a finer mesh, with the empty bands raised by HSE06's shift. Tauc's line is fitted where α is 30,000 to 200,000 per cm, and no gap is given where it ends well below the cells' lowest transitions. The index is at 633 nm, from ε∞ in a finite field, with that spectrum's dispersion.", "check_against_measurements": {"summary": "Against measurements on dense films and bulk glasses of oxides and oxynitrides, this method's mean error, and its root-mean-square error in a change, were: density 1% low and 5% (45 cases); Young's modulus 18% low and 21% (29 cases); index 1% high and 3% (34 cases); dielectric constant κ 3% low and 37% (76 cases); Tauc gap 13% low and 23% (31 cases, and 1 with no value). Over amorphous materials of all sorts, they were 1% high and 2% for 50 bond lengths, and 1% high and 13% for 53 coordination numbers. No formation energy or thermal conductivity was compared.", "properties": {"density": {"bar": "met", "least_change_taken_as_resolved": "12%"}, "Young's modulus": {"bar": "missed, with an error in a change of 21% (23% among films), against a bar of 11% and 64% for predicting no change", "least_change_taken_as_resolved": "26%"}, "refractive index": {"bar": "missed, with an error in a change of 4.1% among films, against a bar of 3.5% and 19% for predicting no change", "least_change_taken_as_resolved": "7%"}, "dielectric constant κ": {"bar": "missed, with an error in a change of 37% (45% among films), against a bar of 15% and 90% for predicting no change", "least_change_taken_as_resolved": "57%"}, "Tauc gap": {"bar": "missed, with an error in a change of 23%, against a bar of 9% and 39% for predicting no change", "least_change_taken_as_resolved": "26%"}, "mean bond length": {"bar": "missed, with an error in a change of 2.7% among films, against a bar of 2% and 22% for predicting no change", "least_change_taken_as_resolved": "4%"}, "mean coordination number": {"bar": "missed, with an error in a change of 13% (15% among films), against a bar of 10% and 69% for predicting no change", "least_change_taken_as_resolved": "17%"}}}, "atoms_in_the_cell": {"B": 9, "O": 65, "P": 5, "Si": 18, "Zn": 3}, "density_g_per_cm3": 2.267, "youngs_modulus_gpa": 50.007, "mean_coordination": 3.686, "mean_bond_length_angstrom": 1.574, "formation_energy_ev_per_atom": -2.649, "static_dielectric_constant": 4.266, "refractive_index": 1.475, "tauc_gap_ev": 6.476, "bulk_modulus_gpa": 35.019, "shear_modulus_gpa": 19.813, "electronic_dielectric_constant": 2.151, "hse06_gap_between_levels_at_gamma_ev": 5.817, "failures": [], "structure_from_the_learned_potential": {"cubic_cell_side_angstrom": 11.326, "positions_angstrom": {"B": [[5.47, 0.706, 1.796], [7.21, 2.614, 2.06], [3.05, 0.579, 1.93], [9.329, 2.744, 3.324], [8.657, 10.316, 3.75], [8.144, 0.811, 7.737], [9.449, 7.878, 9.281], [0.728, 3.066, 7.459], [4.331, 1.767, 7.489]], "O": [[6.811, 5.598, 3.645], [11.182, 7.128, 0.27], [2.851, 7.956, 1.705], [9.782, 3.068, 4.678], [4.228, 1.28, 1.891], [3.666, 4.664, 9.775], [0.081, 4.997, 4.303], [7.208, 9.392, 0.569], [5.098, 6.691, 7.66], [10.829, 4.765, 10.881], [9.425, 0.827, 7.221], [7.948, 0.988, 9.087], [8.976, 11.263, 0.017], [2.853, 9.913, 6.292], [10.263, 2.554, 2.408], [4.926, 2.506, 6.492], [4.16, 6.089, 0.544], [0.738, 9.417, 1.518], [1.188, 0.106, 4.929], [2.433, 9.541, 3.689], [4.98, 3.606, 3.991], [0.984, 5.17, 1.545], [6.572, 1.46, 1.652], [0.598, 1.706, 7.448], [7.089, 0.644, 6.909], [0.047, 3.811, 6.474], [3.458, 4.846, 7.166], [5.472, 10.219, 5.807], [6.366, 7.611, 9.62], [9.905, 7.005, 4.854], [7.109, 3.744, 1.322], [11.246, 7.394, 2.844], [3.645, 7.359, 9.655], [9.012, 9.193, 9.086], [8.401, 10.78, 2.503], [8.744, 6.844, 9.789], [6.936, 5.148, 9.668], [5.918, 1.145, 4.538], [7.862, 10.655, 4.788], [0.535, 8.881, 5.385], [4.718, 9.253, 8.128], [5.574, 10.647, 1.88], [0.971, 2.697, 4.469], [9.594, 8.867, 1.119], [1.5, 3.722, 8.342], [4.862, 9.477, 11.01], [3.327, 1.641, 4.726], [1.685, 5.989, 10.568], [11.273, 10.456, 7.968], [9.737, 9.508, 3.939], [2.966, 10.663, 1.402], [10.665, 7.751, 8.62], [8.9, 2.581, 10.954], [5.113, 5.61, 5.563], [3.773, 2.472, 8.511], [4.215, 0.424, 7.525], [10.552, 1.063, 9.597], [7.984, 2.585, 3.206], [5.42, 8.176, 1.824], [4.27, 6.102, 3.119], [3.104, 7.117, 6.094], [1.963, 1.128, 2.571], [9.522, 5.405, 2.518], [9.569, 9.012, 6.513], [7.248, 6.544, 0.42]], "P": [[11.188, 3.634, 4.943], [4.099, 6.165, 6.573], [7.277, 6.517, 10.254], [0.518, 5.688, 0.239], [5.685, 9.426, 0.891]], "Si": [[6.6, 0.012, 5.489], [2.242, 9.391, 2.095], [3.297, 6.049, 10.518], [10.823, 0.691, 8.054], [4.933, 7.832, 8.822], [10.244, 9.21, 7.951], [10.452, 6.161, 3.55], [1.857, 1.358, 4.161], [11.009, 8.204, 1.469], [8.587, 10.11, 1.049], [5.342, 5.227, 4.0], [4.809, 2.285, 4.887], [9.075, 1.14, 10.284], [1.761, 9.891, 5.112], [3.117, 3.939, 8.462], [4.296, 10.249, 6.93], [4.184, 7.058, 1.84], [10.287, 8.558, 5.137]], "Zn": [[7.678, 5.558, 2.029], [7.433, 3.743, 10.771], [10.268, 3.604, 0.912]]}}, "structure_relaxed_by_dft": {"cubic_cell_side_angstrom": 11.345, "positions_angstrom": {"B": [[5.482, 0.702, 1.806], [7.222, 2.621, 2.07], [3.056, 0.571, 1.933], [9.367, 2.759, 3.308], [8.673, 10.324, 3.764], [8.153, 0.796, 7.737], [9.468, 7.887, 9.32], [0.725, 3.072, 7.469], [4.336, 1.774, 7.493]], "O": [[6.811, 5.623, 3.653], [11.176, 7.116, 0.281], [2.856, 7.966, 1.721], [9.826, 3.083, 4.664], [4.238, 1.271, 1.896], [3.65, 4.682, 9.793], [0.096, 5.011, 4.307], [7.215, 9.39, 0.584], [5.095, 6.71, 7.661], [10.891, 4.754, 10.9], [9.443, 0.776, 7.237], [7.947, 0.979, 9.089], [8.955, 11.28, 0.014], [2.867, 9.937, 6.294], [10.299, 2.574, 2.387], [4.932, 2.506, 6.49], [4.177, 6.117, 0.533], [0.74, 9.418, 1.508], [1.194, 0.12, 4.944], [2.427, 9.573, 3.69], [4.999, 3.615, 3.997], [1.01, 5.199, 1.559], [6.584, 1.462, 1.675], [0.575, 1.715, 7.475], [7.101, 0.654, 6.9], [0.061, 3.811, 6.464], [3.465, 4.866, 7.181], [5.476, 10.244, 5.814], [6.369, 7.62, 9.635], [9.945, 7.022, 4.881], [7.108, 3.754, 1.329], [11.265, 7.411, 2.849], [3.65, 7.377, 9.659], [9.047, 9.212, 9.121], [8.419, 10.778, 2.509], [8.742, 6.864, 9.82], [6.941, 5.166, 9.688], [5.931, 1.147, 4.529], [7.864, 10.66, 4.792], [0.545, 8.911, 5.402], [4.734, 9.276, 8.14], [5.591, 10.658, 1.878], [0.988, 2.713, 4.462], [9.613, 8.885, 1.107], [1.499, 3.734, 8.347], [4.871, 9.473, 11.044], [3.341, 1.642, 4.717], [1.69, 6.038, 10.612], [11.316, 10.463, 8.001], [9.759, 9.522, 3.965], [2.971, 10.672, 1.405], [10.696, 7.752, 8.662], [8.892, 2.58, 10.959], [5.086, 5.631, 5.558], [3.775, 2.493, 8.507], [4.225, 0.428, 7.545], [10.543, 1.055, 9.614], [8.022, 2.597, 3.199], [5.425, 8.194, 1.842], [4.273, 6.1, 3.111], [3.091, 7.133, 6.124], [1.966, 1.121, 2.574], [9.52, 5.432, 2.558], [9.606, 9.019, 6.549], [7.245, 6.558, 0.421]], "P": [[11.228, 3.647, 4.938], [4.092, 6.18, 6.583], [7.279, 6.533, 10.276], [0.53, 5.698, 0.255], [5.695, 9.434, 0.902]], "Si": [[6.609, 0.013, 5.485], [2.241, 9.404, 2.096], [3.299, 6.074, 10.533], [10.842, 0.674, 8.074], [4.94, 7.852, 8.831], [10.285, 9.213, 7.987], [10.475, 6.181, 3.569], [1.866, 1.366, 4.162], [11.021, 8.211, 1.468], [8.594, 10.12, 1.049], [5.342, 5.236, 4.003], [4.822, 2.286, 4.885], [9.062, 1.129, 10.292], [1.768, 9.922, 5.121], [3.111, 3.957, 8.474], [4.305, 10.275, 6.943], [4.191, 7.072, 1.842], [10.318, 8.579, 5.163]], "Zn": [[7.692, 5.575, 2.038], [7.416, 3.755, 10.801], [10.286, 3.54, 0.838]]}}, "run_times": ["melt and quench on the learned potential PET-MAD-S 1.6 (with VASP's single points, to correct its pressure), 6 runs (98 to 101 atoms): 5,895 to 13,423 s each on 4 vCPUs (AMD EPYC).", "r²SCAN+rVV10 relaxation in VASP, 6 runs (98 to 101 atoms): 655 to 2,079 s each on 16 vCPUs (AMD EPYC, Intel Xeon).", "r²SCAN response to a field in VASP, 4 runs (99 to 101 atoms): 833 to 2,782 s each on 16 vCPUs (AMD EPYC, Intel Xeon).", "r²SCAN+rVV10 force constants in VASP, 4 runs (99 to 101 atoms): 818 to 2,568 s each on 16 vCPUs (AMD EPYC, Intel Xeon).", "r²SCAN+rVV10 elastic constants in VASP, 6 runs (98 to 101 atoms): 1,675 to 3,442 s each on 16 vCPUs (AMD EPYC, Intel Xeon).", "HSE06 levels in VASP, 4 runs (99 to 101 atoms): 170 to 222 s each on 16 vCPUs (AMD EPYC, Intel Xeon).", "r²SCAN optical spectrum in VASP, 4 runs (99 to 101 atoms): 387 to 939 s each on 16 vCPUs (AMD EPYC).", "r²SCAN response to a field in VASP (again, by damped steps, as the Born charges had missed their sum rule), 3 runs (99 to 101 atoms): 1,057 to 5,117 s each on 16 vCPUs (AMD EPYC, Intel Xeon)."]}